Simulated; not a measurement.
{"formula": "Hf3TiRh4", "space_group": "P4/mmm", "property": "optical response and colour of a metal", "method": {"name": "r²SCAN", "program": "dft", "known_error": "In our tests on 21 metals, its reflectance near 633 nm missed the measured one by 4 percentage points in the median, but by 19 to 28 in copper, TiN and AuAl₂, and in an earlier test by 38 in VN."}, "notes": ["The spectrum is that of independent particles, without local fields or spin–orbit coupling. The free electrons' damping isn't calculated, but taken as 0.1 eV. The transitions between bands are smeared by 0.1 eV, and their lifetimes, which would smooth peaks and dips, are left out.", "A reflectance is a flat surface's at normal incidence, and the colour is that of its mirror reflection in daylight. They and ε are means over polarisations. The film is free-standing and has that mean ε, and the sunlight is AM1.5G. The sphere is far smaller than the wavelength, and a value for a range is a mean over photon energy. The dip is the lowest clear local minimum from 390 to 750 nm, and its place is only rough.", "The lowest plasmon is taken as the first energy at which ε₁ rises through zero with an ε₂ under 2, or under 5 if that zero is sharp. The strongest peak of energy loss can lie far higher. Over 8 eV ε₁ often grazes zero, so the plasmon can be many eV wide, and another zero could have counted. Its energy hasn't been tested against measurement."], "values": {"unscreened_plasma_energy_of_free_electrons_eV": 5.13, "least_unscreened_plasma_energy_over_polarisations_eV": 3.7, "polarisation_of_plasmon_and_onset": "across c", "lowest_plasmon_eV": 12.16, "interband_onset_eV": null, "reflectance_percent": {"450 nm": 38, "550 nm": 37, "633 nm": 49, "650 nm": 50}, "permittivity_at_633_nm": {"ε1": -1.4, "ε2": 10}, "dip_in_reflectance": {"wavelength_nm": 510, "reflectance_percent": 35}, "interband_ε2": {"0.5 eV": 117, "0.75 eV": 37, "1 eV": 19, "1.25 eV": 14, "1.5 eV": 12, "2 eV": 9.7, "3 eV": 13, "5 eV": 13}, "plasmonic_quality_−ε1/ε2_at_633_nm": 0.14, "colour_CIELAB": {"L*": 69, "a*": 9, "b*": 2, "C*": 10}, "sunlight_absorbed_by_an_opaque_piece_percent": 41, "daylight_through_a_10_nm_film_percent": 42, "width_of_hyperbolic_range_eV": 0.0, "absorption_of_a_small_sphere_in_water_um2_per_um3": {"400 to 700 nm": 16, "700 to 1350 nm": 7.2}, "mean_interband_ε2_from_800_to_2500_nm": 31}, "structure": {"cell": {"a": 3.154, "c": 13.331}, "sites": [["Hf", "1a", 0, 0, 0], ["Hf", "2g", 0, 0, 0.2584], ["Ti", "1b", 0, 0, 0.5], ["Rh", "2h", 0.5, 0.5, 0.1323], ["Rh", "2h", 0.5, 0.5, 0.3876]], "relaxed_in": "r²SCAN", "starting_structure": "a calculated one from the Alexandria database"}, "ground_state": {"method": "r²SCAN", "program": "dft", "energy_above_hull_meV_per_atom": 82, "magnetic_order": "none"}, "notes_on_the_results": {"notes": ["The free electrons' plasma energy is 5.13 eV (5.7 across c and 3.7 along c). The plasmon is given for light polarised across c, where the crystal conducts best. That polarisation's ε₁ first rises through zero at 1.81 eV, but with an ε₂ of 12 that is too damped to count as a plasmon. The lowest zero that is sharp, or has little loss, is the plasmon at 12.16 eV.", "Up to 8 eV, the mean ε₂ of the transitions between bands has a local peak of 19 at 3.8 eV. For light polarised across c, the ε₂ of the transitions between bands is already over 1 at 0.3 eV, the lowest energy that is looked at, so no onset is given. A clear window, in which it stays under 1 just above the plasmon, is looked for only where the plasmon lies under 5 eV.", "At 633 nm, by axis, ε is 1.1 + 12i across c and −6.4 + 7.8i along c. Depending on the polarisation, it reflects 43% across c and 61% along c, a contrast of 17 points by the unrounded values.", "Between 0.5 and 5 eV, a small sphere of it in water absorbs with its most prominent peak at 2.12 eV, where its cross-section for each volume is 22 μm² per μm³ and ε is −2.8 + 6.3i for the polarisation that absorbs most. By 5 eV that cross-section has risen further, to 42. The sphere's plasmon needs ε₁ near −3.5 and a small ε₂.", "From 1.81 eV to 2.25 eV, ε₁ is negative for one polarisation and positive for another, and that is the widest of several such stretches. But to count as hyperbolic it has to be larger in size than ε₂ in both, and no such range is 0.05 eV wide. Within that stretch it comes nearest at 2.16 eV, where ε is 3.5 + 11i across c and −2.0 + 6.1i along c."]}, "run_times": {"this_property": ["r²SCAN single point with independent-particle optics (8 atoms, 484 k-points, 242-point k-mesh for the optics, 162 bands, k·p interpolation between the k-points): 2.1 min on 4 vCPUs (AMD EPYC)."]}}